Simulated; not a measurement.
{"film": "amorphous InGaZnO₄ (cooled at 270 K/ps)", "defect": "none", "method": "Plane-wave PAW DFT in VASP 6.6.1, with the potentials In_d, Ga_d_GW, Zn, O and H, at 450 eV, in a periodic amorphous cell of about 72 metal atoms, made self-consistent at the one k-point (¼, ¼, ¼). Each run begins with a rough one in PBEsol, which in a charged cell gives a BRMIX warning, as it starts from neutral atoms. Every run is a single point at a structure that r²SCAN relaxed in our DFT code, in a cell that a learned potential had quenched. r²SCAN and LAK are meta-GGAs, and HSE06 is a screened hybrid. A quadrupole coupling, as NMR sees it, is C_Q = eQV_zz/h, where V_zz is the largest principal value in size of the electric field gradient at the nucleus, with the atoms at rest and no spin. η is that tensor's asymmetry, from 0 to 1, and near 1 the sign of C_Q means little. Q is 2.85783 for ²H, −25.58 for ¹⁷O, 772 for ¹¹⁵In, 107 for ⁷¹Ga and 122 for ⁶⁷Zn, in mb (Pyykkö, Mol. Phys. 116, 1328, 2018), the last good to 8%. The cores are frozen, so their polarisation is left out. Semicore r²SCAN frees the s and p shells under the metals' d shells, with their _sv_GW potentials at 520 eV. In, Ga and Zn count as bonded to O within 2.65, 2.35 and 2.5 Å, and to H within 2.45, 2.2 and 2.25, and H to O within 1.3.", "film's_making": "The film is modelled by 8 cubic, periodic and stoichiometric cells of 168 atoms, with no surface and no hydrogen of their own. A learned potential cooled each from a melt, at 270 K/ps from 1,900 to 700 K, at no pressure. r²SCAN relaxed the cells to zero pressure, though a cube keeps a shear stress of about 1 GPa, and aged them: it put a vacancy (neutral, and +2) or a proton at each O, or a hydride beside each metal atom, relaxed, undid that and relaxed again, and kept any form that was over 0.04 eV lower with no O–O or metal–metal bond. A wider search can still find lower ones. A sputtered or ALD film isn't made so, and its structure may differ.", "known_errors": "Against PySCF's r²SCAN with all electrons in 11 small molecules, the gradients at In, Ga and Zn were on average 10 to 12% too small with the usual potentials, and 2 to 4% with semicore ones, which free the next s and p shells. With either they were about 4% too small at O, and 3% too large at H. In four cells of amorphous InGaZnO₄, semicore potentials raised In's by 10%, Ga's by 9% and Zn's by 4%. No value here is corrected for that. In five defects' cells with the usual potentials, a cutoff of 600 eV or four k-points moved an element's in r²SCAN by under 1% on average. No larger cell was tried, and no second code has repeated a film.", "lab_check": "Against seven measured couplings of Zn, Ga and O in crystalline oxides and hydroxides, r²SCAN's median miss was 20%, which misses our bar of 15%, LAK's 20% and HSE06's 18%. r²SCAN's were 20 to 26% too small at three Ga, 43% at the one Zn, and up to 17% too large at three O. With semicore potentials, which we tried afterwards, its median miss was 18%. We found none at In or H, or in a film.", "series": "Quadrupole couplings: perfect cells of amorphous InGaZnO₄ (cooled at 270 K/ps)", "cell": {"name": "cell 1", "atoms": "In24 Ga24 Zn24 O96", "side_Å": 13.06, "film's_density_g/cm³": 5.75}, "¹¹⁵In": {"columns": "the atom (and its neighbours), its shortest and longest bonds in Å, C_Q in MHz in r²SCAN, LAK, HSE06 and semicore r²SCAN, and η in r²SCAN", "rows": ["0 (5 O) 2.07 2.38 205 203 214 234 0.16", "1 (6 O) 2.07 2.45 -188 -188 -200 -204 0.94", "2 (6 O) 2.03 2.39 -272 -270 -284 -272 0.63", "3 (5 O) 2.07 2.36 -123 -123 -130 -135 0.94", "4 (5 O) 2.12 2.19 -172 -170 -182 -178 0.92", "5 (5 O) 2.05 2.20 182 179 190 200 0.93", "6 (6 O) 2.10 2.56 173 171 180 201 0.29", "7 (5 O) 2.04 2.25 -232 -229 -247 -247 0.26", "8 (5 O) 2.04 2.22 -215 -212 -225 -239 0.30", "9 (6 O) 2.16 2.23 157 153 167 183 0.08", "10 (6 O) 2.13 2.34 -73 -72 -77 -82 0.99", "11 (6 O) 2.07 2.35 -297 -294 -315 -327 0.66", "12 (6 O) 2.09 2.45 187 186 198 208 0.68", "13 (5 O) 2.05 2.22 -209 -207 -222 -220 0.89", "14 (5 O) 2.10 2.20 235 231 248 255 0.29", "15 (5 O) 2.08 2.21 184 181 196 207 0.54", "16 (4 O) 2.02 2.13 -202 -200 -214 -222 0.64", "17 (5 O) 2.10 2.17 -144 -141 -151 158 0.93", "18 (6 O) 2.06 2.38 -190 -188 -199 -197 0.65", "19 (6 O) 2.09 2.35 125 124 133 142 0.67", "20 (6 O) 2.10 2.30 193 191 202 223 0.69", "21 (6 O) 2.15 2.33 151 148 161 -165 0.97", "22 (6 O) 2.11 2.27 270 266 284 302 0.40", "23 (5 O) 2.05 2.24 355 351 372 389 0.23"], "mean_size_of_C_Q_MHz": {"all": {"r²SCAN": 197, "LAK": 195, "HSE06": 208, "semicore r²SCAN": 216}, "the 11 with 5 O": {"r²SCAN": 205, "LAK": 202, "HSE06": 216, "semicore r²SCAN": 224}, "the 12 with 6 O": {"r²SCAN": 190, "LAK": 188, "HSE06": 200, "semicore r²SCAN": 209}}}, "⁷¹Ga": {"columns": "the atom (and its neighbours), its shortest and longest bonds in Å, C_Q in MHz in r²SCAN, LAK, HSE06 and semicore r²SCAN, and η in r²SCAN", "rows": ["24 (4 O) 1.81 1.90 18.3 18.2 19.0 20.0 0.64", "25 (4 O) 1.84 1.89 -15.8 -15.7 -16.5 -16.6 0.76", "26 (4 O) 1.79 1.86 18.2 18.2 18.8 19.7 0.59", "27 (5 O) 1.83 2.03 -9.6 -9.5 -10.0 -10.7 0.16", "28 (4 O) 1.81 1.87 -7.9 -8.0 -8.3 -9.3 0.39", "29 (4 O) 1.82 1.91 18.4 18.4 19.0 19.9 0.43", "30 (4 O) 1.80 1.91 -17.7 -17.6 -18.4 -19.3 0.95", "31 (4 O) 1.82 1.90 15.3 15.2 15.8 16.7 0.48", "32 (4 O) 1.83 1.92 10.4 10.6 10.8 11.9 0.66", "33 (5 O) 1.90 2.03 8.1 8.1 8.4 9.1 0.89", "34 (4 O) 1.78 1.89 -19.3 -19.3 -20.2 -20.2 0.66", "35 (5 O) 1.83 2.17 -16.1 -16.3 -16.9 -17.7 0.86", "36 (5 O) 1.87 2.03 12.6 12.6 12.8 13.5 0.40", "37 (4 O) 1.83 1.89 12.8 12.9 13.4 14.0 0.90", "38 (4 O) 1.83 1.85 -15.0 -15.1 -15.8 -15.8 0.58", "39 (4 O) 1.83 1.86 15.8 15.8 16.3 16.8 0.56", "40 (6 O) 1.93 2.16 5.7 5.8 5.8 6.2 0.83", "41 (4 O) 1.80 1.91 23.4 23.4 24.2 25.6 0.45", "42 (4 O) 1.83 1.90 30.3 30.3 31.4 33.2 0.37", "43 (4 O) 1.84 1.89 13.8 13.7 14.3 15.2 0.30", "44 (4 O) 1.78 2.01 35.7 35.8 37.1 39.1 0.13", "45 (4 O) 1.84 1.88 22.6 22.6 23.3 24.5 0.25", "46 (5 O) 1.86 2.08 16.6 16.7 17.2 18.2 0.39", "47 (4 O) 1.78 1.92 -18.2 -18.3 -19.2 -19.6 0.91"], "mean_size_of_C_Q_MHz": {"all": {"r²SCAN": 16.6, "LAK": 16.6, "HSE06": 17.2, "semicore r²SCAN": 18.0}, "the 18 with 4 O": {"r²SCAN": 18.3, "LAK": 18.3, "HSE06": 19.0, "semicore r²SCAN": 19.8}, "the 5 with 5 O": {"r²SCAN": 12.6, "LAK": 12.6, "HSE06": 13.1, "semicore r²SCAN": 13.8}}}, "⁶⁷Zn": {"columns": "the atom (and its neighbours), its shortest and longest bonds in Å, C_Q in MHz in r²SCAN, LAK, HSE06 and semicore r²SCAN, and η in r²SCAN", "rows": ["48 (4 O) 1.89 2.09 -26.5 -26.8 -27.6 -26.9 0.66", "49 (4 O) 1.89 2.12 25.8 26.0 26.3 25.3 0.44", "50 (4 O) 1.92 2.17 28.3 28.7 28.5 28.8 0.49", "51 (4 O) 1.93 1.97 16.6 17.0 16.8 16.9 0.28", "52 (4 O) 1.88 2.17 38.9 39.4 39.4 40.6 0.92", "53 (4 O) 1.92 2.06 17.7 18.2 18.4 18.0 0.68", "54 (4 O) 1.90 2.00 -21.4 -21.6 -22.5 -20.8 0.51", "55 (4 O) 1.96 2.02 19.3 19.7 19.7 20.1 0.32", "56 (4 O) 1.93 2.04 -23.0 -23.2 -24.3 -23.5 0.54", "57 (4 O) 1.87 2.03 21.8 22.3 22.4 22.4 0.67", "58 (4 O) 1.90 2.07 -24.5 -24.8 -25.8 -25.4 0.77", "59 (4 O) 1.95 2.04 12.7 12.9 13.1 12.2 0.85", "60 (4 O) 1.93 2.16 -31.0 31.5 -32.4 33.0 1.00", "61 (4 O) 1.92 2.09 -20.4 -20.6 -21.0 -21.7 0.77", "62 (4 O) 1.91 2.12 -20.0 -20.3 -21.0 -21.6 0.70", "63 (4 O) 1.93 2.07 20.9 21.4 21.2 20.5 0.56", "64 (5 O) 1.88 2.24 -23.3 -23.5 -24.3 -23.0 0.55", "65 (4 O) 1.94 2.08 17.7 18.1 18.1 18.5 0.39", "66 (4 O) 1.92 2.02 -20.7 -21.0 -21.5 -22.2 0.69", "67 (4 O) 1.92 2.15 27.4 28.0 27.9 28.5 0.62", "68 (5 O) 1.91 2.47 24.7 25.4 25.3 24.7 0.53", "69 (4 O) 1.93 2.12 21.2 21.7 21.8 22.2 0.50", "70 (3 O) 1.85 2.01 50.0 51.0 50.7 52.2 0.52", "71 (4 O) 1.92 2.02 21.4 21.7 21.8 22.3 0.42"], "mean_size_of_C_Q_MHz": {"all": {"r²SCAN": 24.0, "LAK": 24.4, "HSE06": 24.7, "semicore r²SCAN": 24.6}, "the 21 with 4 O": {"r²SCAN": 22.7, "LAK": 23.1, "HSE06": 23.4, "semicore r²SCAN": 23.4}}}, "¹⁷O": {"columns": "the atom (and its neighbours), its shortest and longest bonds in Å, C_Q in MHz in r²SCAN, LAK, HSE06 and semicore r²SCAN, and η in r²SCAN", "rows": ["72 (In2GaZn) 2.04 2.16 -1.84 -1.76 -1.84 -1.82 0.63", "73 (InZn3) 1.93 2.16 -1.07 -0.98 -1.14 -1.07 0.56", "74 (InGa2) 1.84 2.23 4.80 4.48 5.02 4.82 0.41", "75 (InGa2) 1.81 2.13 5.68 5.35 5.88 5.69 0.47", "76 (In3Ga) 1.92 2.39 1.88 1.80 1.96 1.86 0.71", "77 (Ga2Zn) 1.85 2.03 4.77 4.56 4.88 4.77 0.24", "78 (GaZn2) 1.83 1.92 4.83 4.53 4.92 4.81 0.64", "79 (InGa2Zn) 1.84 2.29 -1.93 -1.82 -2.04 -1.95 0.24", "80 (In2Ga) 1.88 2.24 -2.82 -2.67 -2.92 -2.82 0.98", "81 (In2Ga) 1.84 2.20 5.85 5.44 6.07 5.86 0.91", "82 (In3Zn) 2.07 2.24 3.66 3.42 3.85 3.64 0.56", "83 (InZn3) 1.89 2.23 2.11 2.04 2.18 2.11 0.49", "84 (InGaZn2) 1.87 2.20 -2.18 -2.03 -2.35 -2.19 0.74", "85 (In3Ga) 1.86 2.23 1.80 1.65 1.89 1.79 0.67", "86 (In2Zn2) 1.91 2.25 1.71 1.50 1.88 1.72 0.77", "87 (Ga2Zn) 1.85 1.95 5.79 5.37 6.00 5.80 0.44", "88 (In2Ga) 1.81 2.26 5.21 4.84 5.46 5.22 0.84", "89 (InGaZn) 1.80 2.06 5.10 4.66 5.31 5.12 0.38", "90 (In2Zn) 1.87 2.21 6.18 5.81 6.39 6.18 0.07", "91 (InGa2) 1.93 2.18 4.32 4.08 4.50 4.33 0.65", "92 (Ga2Zn) 1.78 2.09 4.86 4.42 5.04 4.85 0.34", "93 (InGaZn) 1.83 2.11 5.11 4.77 5.31 5.12 0.61", "94 (In2Ga) 1.84 2.17 6.17 5.82 6.40 6.18 0.34", "95 (InGaZn) 1.83 2.08 4.79 4.38 5.05 4.80 0.47", "96 (GaZn2) 1.82 1.93 4.03 3.72 4.21 4.03 0.79", "97 (InZn3) 1.94 2.13 -2.23 -2.07 -2.37 -2.23 0.76", "98 (GaZn3) 1.90 2.16 -4.43 -4.32 -4.57 -4.43 0.52", "99 (In2Zn) 1.97 2.08 5.69 5.11 6.00 5.69 0.04", "100 (InGaZn2) 1.93 2.19 1.28 1.13 1.37 1.28 0.76", "101 (GaZn2) 1.84 1.92 4.81 4.45 5.01 4.82 0.61", "102 (GaZn2) 1.78 1.93 5.30 4.94 5.49 5.30 0.66", "103 (In2Ga2) 1.83 2.26 2.45 2.35 2.49 2.45 0.97", "104 (In2GaZn) 1.86 2.30 -2.09 -2.03 -2.13 -2.10 0.68", "105 (In2GaZn) 1.98 2.20 2.69 2.54 2.85 2.68 0.46", "106 (InGaZn2) 1.88 2.45 5.58 5.35 5.67 5.58 0.20", "107 (In3Ga) 1.89 2.35 1.94 1.90 1.97 1.94 0.54", "108 (In2Ga2) 1.90 2.30 1.11 1.05 1.17 1.12 0.73", "109 (InGaZn) 1.83 2.13 5.24 4.88 5.42 5.23 0.62", "110 (In2Ga) 1.86 2.15 3.78 3.39 3.97 3.77 0.65", "111 (In2Zn2) 1.90 2.38 3.26 3.06 3.36 3.26 0.88", "112 (InGa2) 1.87 2.13 6.02 5.54 6.28 6.03 0.25", "113 (InGa2Zn) 1.92 2.23 -2.46 -2.38 -2.55 -2.47 0.82", "114 (In2Zn) 1.92 2.14 5.10 4.78 5.33 5.09 0.07", "115 (In2GaZn) 1.90 2.23 2.23 2.08 2.30 2.22 0.76", "116 (InGa2Zn) 1.90 2.47 2.63 2.44 2.80 2.63 0.45", "117 (Ga2Zn) 1.84 1.95 4.19 3.94 4.33 4.20 0.77", "118 (In2GaZn) 1.83 2.21 -2.66 -2.58 -2.72 -2.67 0.31", "119 (In2Ga2) 1.86 2.26 2.36 -2.29 2.41 2.37 1.00", "120 (In3) 2.11 2.15 4.59 -4.17 4.88 4.60 0.94", "121 (InGaZn2) 1.87 2.16 3.32 3.19 3.40 3.31 0.90", "122 (In3) 2.12 2.18 4.05 3.82 4.22 4.04 0.81", "123 (InGa2) 1.87 2.23 3.71 3.41 3.93 3.73 0.62", "124 (In3) 2.05 2.10 4.12 3.74 4.42 4.13 0.77", "125 (InGaZn) 1.83 2.07 -5.73 -5.31 -6.00 -5.72 0.81", "126 (In2GaZn) 2.03 2.17 -0.90 -0.80 -0.94 -0.89 0.59", "127 (In3Zn) 1.96 2.34 -3.48 -3.29 -3.63 -3.46 0.49", "128 (In2Ga) 1.83 2.13 -4.64 -4.37 4.84 -4.65 0.98", "129 (InGaZn) 1.86 2.09 5.34 5.05 5.55 5.35 0.18", "130 (In2Ga) 1.82 2.18 5.88 5.41 6.15 5.88 0.28", "131 (Ga3) 1.89 1.94 4.86 4.47 5.11 4.87 0.49", "132 (InGaZn) 1.83 2.10 -2.39 -2.23 -2.53 -2.41 0.93", "133 (InGa2) 1.82 2.09 4.77 4.42 4.96 4.78 0.21", "134 (In3Ga) 1.86 2.45 3.20 2.91 3.43 3.20 0.52", "135 (Ga2Zn) 1.86 1.96 5.44 5.12 5.58 5.44 0.27", "136 (InGaZn) 1.84 2.04 5.79 5.36 6.05 5.80 0.24", "137 (InGa2Zn) 1.86 2.22 -3.63 -3.41 -3.78 -3.64 0.39", "138 (InGaZn2) 1.90 2.23 -2.08 -1.95 -2.25 -2.10 0.59", "139 (In2Ga) 1.92 2.19 2.71 2.37 2.93 2.71 0.54", "140 (Ga2Zn) 1.83 2.00 -5.63 -5.29 -5.85 -5.66 0.92", "141 (In3Ga) 1.95 2.20 1.08 1.17 0.99 1.09 0.52", "142 (InZn3) 1.97 2.15 1.87 -1.80 -2.03 1.87 1.00", "143 (InGaZn) 1.79 2.07 4.95 4.59 5.15 4.95 0.59", "144 (GaZn2) 1.78 1.92 -4.95 -4.66 -5.13 -4.96 0.88", "145 (In3Zn) 1.98 2.33 3.72 3.43 3.90 3.71 0.43", "146 (InGaZn2) 1.90 2.19 2.65 2.47 2.70 2.65 0.53", "147 (In3) 2.07 2.13 4.74 4.41 5.01 4.74 0.21", "148 (InZn3) 1.97 2.15 -1.35 -1.30 -1.28 -1.33 0.86", "149 (InGaZn2) 1.93 2.11 -1.86 -1.82 -1.89 -1.87 0.57", "150 (In3Zn) 2.10 2.27 -3.26 -3.04 -3.46 -3.24 0.81", "151 (InGaZn2) 1.89 2.17 -2.25 -2.16 -2.36 -2.27 0.73", "152 (Ga3) 1.89 2.03 -4.26 -4.00 -4.42 -4.28 0.75", "153 (InGaZn) 1.85 2.03 4.25 3.90 4.44 4.25 0.37", "154 (In3Ga) 1.84 2.56 2.66 2.39 2.87 2.66 0.39", "155 (InGaZn) 1.84 2.11 -4.29 -4.09 -4.48 -4.29 0.65", "156 (GaZn3) 1.92 2.06 -3.18 -3.02 -3.31 -3.20 0.74", "157 (GaZn2) 1.85 1.97 5.31 4.96 5.49 5.31 0.96", "158 (In2Zn) 1.92 2.20 3.86 3.61 4.04 3.86 0.77", "159 (InGaZn2) 1.89 2.36 -2.38 -2.22 -2.51 -2.39 0.60", "160 (InGa2) 1.80 2.38 4.63 4.42 4.79 4.64 0.59", "161 (InGaZn) 1.84 2.09 -5.71 -5.37 -5.97 -5.71 0.80", "162 (In2GaZn) 1.91 2.30 -2.56 -2.52 -2.55 -2.55 0.28", "163 (GaZn2) 1.81 1.99 4.99 4.67 5.14 4.99 0.56", "164 (InGa2Zn) 1.91 2.20 0.96 0.89 0.95 0.97 0.51", "165 (InGa2) 1.85 2.15 6.42 6.01 6.64 6.42 0.39", "166 (InGaZn) 1.83 2.17 3.74 3.56 3.77 3.75 0.43", "167 (InGaZn) 1.83 2.07 4.88 4.40 5.16 4.88 0.93"], "mean_size_of_C_Q_MHz": {"all": {"r²SCAN": 3.76, "LAK": 3.52, "HSE06": 3.92, "semicore r²SCAN": 3.76}, "the 53 with 3 metals": {"r²SCAN": 4.85, "LAK": 4.51, "HSE06": 5.05, "semicore r²SCAN": 4.86}, "the 43 with 4 metals": {"r²SCAN": 2.42, "LAK": 2.29, "HSE06": 2.51, "semicore r²SCAN": 2.42}}}, "run_times": ["r²SCAN ground state, with core levels and field gradients, in VASP (168 atoms): 793 s on 16 vCPUs (AMD EPYC).", "LAK ground state, with core levels and field gradients, in VASP (168 atoms): 1,327 s on 16 vCPUs (Intel Xeon).", "HSE06 ground state, with core levels and field gradients, in VASP (168 atoms): 2,745 s on 16 vCPUs (AMD EPYC).", "semicore r²SCAN ground state, with core levels and field gradients, in VASP (168 atoms): 3,103 s on 16 vCPUs (AMD EPYC)."]}